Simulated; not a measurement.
{"formula": "Rb2NbI4Br2", "space_group": "C2/m", "property": "relaxed structure and formation energy", "method": {"name": "r²SCAN+rVV10", "program": "our DFT code"}, "notes": ["The values with spin–orbit coupling rest on a further run, with no atom moved and the spins started along c. All the others leave it out. In our tests on six compounds, our DFT code and VASP differed by 0.01 eV per atom on average in the coupling's effect on the formation energy.", "The hull is built from a list of measured and predicted phases of these elements, in the same method. Most of those were relaxed by a learned potential and then loosely by DFT, which in a few left the potential's cell as it was.", "In our tests the cohesive energies of 22 transition metals missed by 0.4 eV per atom on average, and a compound carries its elements' errors in proportion.", "A label such as I1 counts that element's sites, in the structure's order.", "The formation energy is relative to bcc Rb, bcc Nb, solid I₂ and solid Br₂.", "Our list of phases has no other structure of this formula, so none was compared.", "Its gap is called direct or indirect in the zone of the magnetic cell, which is twice as large as the crystal's primitive cell and folds its bands.", "Without a U, the gap in r²SCAN+rVV10 of a compound with moments on an open d shell can be several times too narrow.", "r²SCAN+rVV10 can choose the wrong magnetic order, or give one to a crystal that really has none."], "values": {"formation_energy_eV_per_atom": -1.256, "energy_above_hull_meV_per_atom": 0, "cohesive_energy_eV_per_atom": 3.17, "band_gap_eV": 0.54, "gap_is_direct": true, "least_direct_gap_eV": 0.54, "density_g_per_cm3": 4.57, "volume_Å3_per_atom": 37.62, "magnetic_order": "antiferromagnetic", "kind_of_order_is_decided_in_this_method": true, "net_moment_μB_per_formula_unit": 0.0, "formation_energy_with_spin_orbit_eV_per_atom": -1.246, "band_gap_with_spin_orbit_eV": 0.53, "dimensions_of_bonding": 3, "is_polar": false, "nearest_neighbours_Å": {"Nb–Br": 2.53, "Nb–I": 2.83, "Rb–Br": 3.66}, "neighbours": {"Rb": "2 Br at 3.66 Å and 8 I at 3.82 to 3.93 Å", "Nb": "2 Br at 2.53 Å (180° apart) and 4 I (2 at 2.83 and 2 at 2.84 Å) [NbBr₂I₄ octahedron]", "I1": "1 Nb at 2.84 Å and 4 Rb (2 at 3.82 and 2 at 3.83 Å)", "I2": "1 Nb at 2.83 Å and 4 Rb (2 at 3.85 and 2 at 3.93 Å)", "Br": "1 Nb at 2.53 Å and 2 Rb at 3.66 Å"}, "lowest_mixture_of_other_formulas": [{"formula": "Rb2NbI6", "space_group": "C2/m", "share_of_atoms": 0.667, "formation_energy_eV_per_atom": -1.103, "structure_is_by_analogy": true}, {"formula": "Rb2NbBr6", "space_group": "I4/mmm", "share_of_atoms": 0.333, "formation_energy_eV_per_atom": -1.533, "structure_is_by_analogy": true}], "energy_above_that_mixture_meV_per_atom": -10}, "structure": {"cell": {"a": 9.968, "b": 11.762, "c": 7.651, "beta": 130.98}, "sites": [["Rb", "4g", 0, 0.2246, 0], ["Nb", "2c", 0, 0, 0.5], ["I", "4h", 0, 0.2417, 0.5], ["I", "4i", 0.2842, 0, 0.9851], ["Br", "4i", 0.2196, 0, 0.4377]], "relaxed_in": "r²SCAN+rVV10", "before_relaxation": {"source": "a calculated one, made by putting other elements into a structure from the Materials Project or the Crystallography Open Database and relaxing it with the learned potential PET-OMat", "space_group": "C2/m", "cell": {"a": 10.562, "b": 11.975, "c": 7.961, "beta": 131.44}, "sites": [["Rb", "4g", 0, 0.2439, 0], ["Nb", "2c", 0, 0, 0.5], ["I", "4h", 0, 0.2385, 0.5], ["I", "4i", 0.2498, 0, 0.978], ["Br", "4i", 0.2316, 0, 0.4819]]}}, "notes_on_the_results": {"notes": ["DFT reaches this structure both by itself and after a learned potential has taken the relaxation's first steps. No distortion of lower symmetry was looked for, except any that an order of spins or orbitals brings, so the crystal may be unstable against one."], "on_the_method": {"known_error": "On compounds with a large volume per atom in our tests, it missed measured formation enthalpies by 0.06 eV per atom and volumes by 1.7% on average. Its competing phases and elements may have used any of our builds. Put on one zero, their energies agreed within 0.13 meV per atom in nine of ten, but about one magnetic run in fifty ended in another state."}}, "run_times": {"relaxation_and_ground_state": ["The learned potential PET-MAD, first guess at the structure, which DFT may not use (9 atoms): 9 s on 4 vCPUs (AMD EPYC).", "Our DFT code, r²SCAN+rVV10 single point, 7 runs (9 atoms): from 11 s (45 k-points, light settings) to 25 s (48 k-points, spin-polarised, light settings) on 4 vCPUs (Intel Xeon), summing to 2.2 min.", "Our DFT code, r²SCAN+rVV10 single point, 7 runs (spin-polarised): from 8 s to 14 s (both of those: 18 atoms, 24 k-points, light settings) on 16 vCPUs (Intel Xeon), summing to 87 s.", "Our DFT code, r²SCAN+rVV10 relaxation, 5 runs (spin-polarised): from 13 s (9 atoms, 5×5×5 k-mesh, 2 steps) to 39 s (9 atoms, 60 k-points, 7 steps) on 16 vCPUs (Intel Xeon), summing to 2.1 min.", "Our DFT code, r²SCAN+rVV10 single point with band energies, 4 runs (18 atoms, spin-polarised): from 27 s (64 k-points, bands at 15 k-points) to 87 s (64 k-points, bands at 44 k-points) on 16 vCPUs (Intel Xeon), summing to 3.8 min.", "Our DFT code, r²SCAN+rVV10+SOC single point with band energies (18 atoms, 24 k-points, bands at 11 k-points): 39 s on 16 vCPUs (Intel Xeon).", "Together these used 2.3 vCPU-hours."]}}